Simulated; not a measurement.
{"formula": "Ca2Cu7Zn", "space_group": "P-4m2", "property": "optical response and colour of a metal", "method": {"name": "r²SCAN", "program": "dft", "known_error": "In our tests on 21 metals, its reflectance near 633 nm missed the measured one by 4 percentage points in the median, but by 19 to 28 in copper, TiN and AuAl₂, and in an earlier test by 38 in VN."}, "notes": ["The spectrum is that of independent particles, without local fields or spin–orbit coupling. The free electrons' damping isn't calculated, but taken as 0.1 eV. The transitions between bands are smeared by 0.1 eV, and their lifetimes, which would smooth peaks and dips, are left out.", "A reflectance is a flat surface's at normal incidence, and the colour is that of its mirror reflection in daylight. They and ε are means over polarisations. The film is free-standing and has that mean ε, and the sunlight is AM1.5G. The sphere is far smaller than the wavelength, and a value for a range is a mean over photon energy.", "r²SCAN puts the filled d bands of Cu too high, so any transitions from them begin too low, in a true metal by some tenths of an eV.", "The lowest plasmon is taken as the first energy at which ε₁ rises through zero with an ε₂ under 2, or under 5 if that zero is sharp. The strongest peak of energy loss can lie far higher. Over 8 eV ε₁ often grazes zero, so the plasmon can be many eV wide, and another zero could have counted. Its energy hasn't been tested against measurement."], "structure": {"cell": {"a": 4.021, "c": 10.118}, "sites": [["Ca", "2g", 0, 0.5, 0.2438], ["Cu", "1a", 0, 0, 0], ["Cu", "1b", 0.5, 0.5, 0], ["Cu", "1c", 0.5, 0.5, 0.5], ["Cu", "2g", 0, 0.5, 0.6355], ["Cu", "2g", 0, 0.5, 0.869], ["Zn", "1d", 0, 0, 0.5]], "relaxed_in": "r²SCAN", "starting_structure": "a calculated one from the Alexandria database"}, "values": {"unscreened_plasma_energy_of_free_electrons_eV": 5.52, "least_unscreened_plasma_energy_over_polarisations_eV": 4.49, "polarisation_of_plasmon_and_onset": "across c", "lowest_plasmon_eV": 8.08, "interband_onset_eV": null, "reflectance_percent": {"450 nm": 59, "550 nm": 70, "633 nm": 79, "650 nm": 80}, "permittivity_at_633_nm": {"ε1": -15, "ε2": 8.2}, "interband_ε2": {"0.5 eV": 63, "0.75 eV": 71, "1 eV": 48, "1.25 eV": 21, "1.5 eV": 16, "2 eV": 7.6, "3 eV": 6.4, "5 eV": 3.3}, "plasmonic_quality_−ε1/ε2_at_633_nm": 1.8, "colour_CIELAB": {"L*": 87, "a*": 3, "b*": 11, "C*": 11}, "sunlight_absorbed_by_an_opaque_piece_percent": 24, "daylight_through_a_10_nm_film_percent": 41, "width_of_hyperbolic_range_eV": 0.0, "absorption_of_a_small_sphere_in_water_um2_per_um3": {"400 to 700 nm": 28, "700 to 1350 nm": 2.6}, "mean_interband_ε2_from_800_to_2500_nm": 42}, "ground_state": {"method": "r²SCAN", "program": "dft", "energy_above_hull_meV_per_atom": 102, "magnetic_order": "none"}, "notes_on_the_results": {"notes": ["The free electrons' plasma energy is 5.52 eV (6.0 across c and 4.5 along c). The plasmon is given for light polarised across c, where the crystal conducts best. With the transitions between bands, the lowest plasmon lies at 8.08 eV, where that polarisation's ε₁ rises through zero and ε₂, with the free electrons' part, is 1.8.", "For light polarised across c, the ε₂ of the transitions between bands is already over 1 at 0.3 eV, the lowest energy that is looked at, so no onset is given. A clear window, in which it stays under 1 just above the plasmon, is looked for only where the plasmon lies under 5 eV.", "At 633 nm, depending on the polarisation, it reflects 78% across c and 81% along c, a contrast of 3 points.", "The absorption of a small sphere of it in water has no strong, clear peak between 0.5 and 5 eV, but rises to 146 μm² per μm³ by 5 eV. The sphere's plasmon needs ε₁ near −3.5 and a small ε₂.", "From 0.62 eV to 0.76 eV, ε₁ is negative for one polarisation and positive for another. But to count as hyperbolic it has to be larger in size than ε₂ in both, and no such range is 0.05 eV wide. Within that stretch it comes nearest at 0.68 eV, where ε is −76 + 53i across c and 13 + 96i along c."]}, "run_times": {"this_property": ["r²SCAN single point with independent-particle optics (10 atoms, 384 k-points, 192-point k-mesh for the optics, 147 bands, k·p interpolation between the k-points): 71 s on 4 vCPUs (AMD EPYC)."]}}